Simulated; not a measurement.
{"formula": "Cs2Zn2O3", "space_group": "C2/m", "property": "refractive index and optical absorption", "method": {"name": "r²SCAN by independent particles, moved to HSE06's gap, without excitons, local fields, phonons or spin–orbit coupling", "program": "dft", "known_error": "In our tests on 54 crystals with direct gaps over 1.2 eV, it missed the refractive index measured below the gap by 3% on average, while Abbe numbers were about a quarter too high, and absorption near the edge was often only half the measured."}, "notes": ["The onsets share the error of HSE06's gap. In our tests on 31 oxides and halides of Zn, Cd, Ga, In, Ge, Sn or Sb, HSE06's gap was nearly always narrower than the measured one, by 0.55 eV on average.", "The remaining notes are on the crystal's structure and ground state.", "The gap of an oxide of Zn, Cd, In or tetravalent Sn in r²SCAN is often half the real one."], "caution": "The crystal's structure or ground state is in some doubt; see the notes after the results.", "values": {"refractive_index_at_long_wavelengths": 1.89, "electronic_permittivity": 3.58, "refractive_index_at_589_nm": 1.94, "refractive_index_at_589_nm_by_polarisation": {"perpendicular to the ab plane": 1.92, "along a": 1.94, "along b": 1.98}, "birefringence_at_long_wavelengths": 0.05, "birefringence_at_589_nm": 0.062, "abbe_number": 22, "onset_of_direct_absorption_at_1_per_μm_eV": 3.37, "onset_above_band_gap_eV": 0.04, "onset_of_direct_absorption_at_10_per_μm_eV": 4.61, "direct_absorption_at_589_nm_per_μm": 0, "efficiency_of_an_ideal_solar_cell_0.5_μm_thick_by_direct_absorption_percent": 1.8}, "structure": {"cell": {"a": 11.292, "b": 3.566, "c": 7.732, "beta": 123.09}, "sites": [["Cs", "4i", 0.4342, 0, 0.6681], ["Zn", "4i", 0.1915, 0, 0.0712], ["O", "2a", 0, 0, 0], ["O", "4i", 0.2099, 0, 0.8183]], "relaxed_in": "r²SCAN", "starting_structure": "a calculated one from the Alexandria database"}, "ground_state": {"method": "r²SCAN", "program": "dft", "energy_above_hull_meV_per_atom": 21, "magnetic_order": "none"}, "notes_on_the_results": {"notes": ["Every transition is moved up by 1.00 eV, which makes the least direct gap 3.35 eV, as in HSE06. That is also its band gap, to within 0.02 eV.", "The transition across r²SCAN's least direct gap, at Γ, is allowed: its Kane energy 2|p|²/m is 2.64 eV, as a mean over polarisations. That is summed over the 2 transitions within about 0.03 eV of the lowest.", "Some polarisation reaches 1 per μm at 3.35 eV, and at 3.68 eV all of them do, a spread of 0.33 eV. The first polarisation lies along b and the last at 18° from c, 90° apart.", "Up to 10 eV, the mean ε₂, smoothed by 0.1 eV, has a peak of 3.3 at 7.4 eV.", "The remaining notes are on the crystal's structure and ground state.", "Learned potentials relaxed some other structures of this formula and put them higher, and DFT didn't calculate them, so one may still be lower."]}, "run_times": {"this_property": ["HSE06 single point with band energies (7 atoms, 81 k-points, bands at 4 k-points): 11 s on 16 vCPUs (AMD EPYC).", "r²SCAN single point with independent-particle optics (7 atoms, 135 k-points, 57 bands, k·p interpolation between the k-points): 21 s on 4 vCPUs (Intel Xeon).", "r²SCAN single point with independent-particle optics (7 atoms, 135 k-points, 1 k-point for the optics, 12 empty bands): 9 s on 4 vCPUs (Intel Xeon).", "Together these used 4.9 vCPU-minutes."]}}